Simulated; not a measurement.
{"formula": "Rb4NaH5", "space_group": "R-3m", "property": "spin–orbit splittings at the band edges", "method": {"name": "r²SCAN with spin–orbit coupling", "program": "dft", "known_error": "In our tests on 11 semiconductors with no atom heavier than tellurium, r²SCAN's split-off energies were typically 5% under the measured ones (in Carrier and Wei, arXiv:cond-mat/0403409), while its gaps are usually too narrow, and its spin splittings have had only one test against measurement (Sakano et al., arXiv:1205.3005)."}, "notes": ["The bands, and so the gap, were made self-consistent with spin–orbit coupling, with no atom moved.", "The crystal has an inversion, which with time reversal keeps every level twofold, so no band's spins are split.", "Coordinates of k are in the reciprocal axes of the conventional cell.", "The remaining notes are on the crystal's structure and ground state.", "The gap in r²SCAN is typically 20 to 30% too narrow, by our tests."], "values": {"r²SCAN_gap_without_the_coupling_eV": 3.32, "r²SCAN_gap_with_the_coupling_eV": 3.32, "valence_top_at": "zone-boundary point k = (0, 0.5, 1)", "conduction_bottom_at": "zone-boundary point k = (0.5, 0, 0.5)", "valence_spin_splitting_meV": 0, "valence_spin_splitting_coefficient_α_eV_Å": 0, "conduction_spin_splitting_meV": 0, "conduction_spin_splitting_coefficient_α_eV_Å": 0}, "structure": {"cell": {"a": 4.061, "c": 50.68}, "sites": [["Rb", "6c", 0, 0, 0.2018], ["Rb", "6c", 0, 0, 0.3946], ["Na", "3a", 0, 0, 0], ["H", "3b", 0, 0, 0.5], ["H", "6c", 0, 0, 0.0964], ["H", "6c", 0, 0, 0.3076]], "relaxed_in": "r²SCAN", "starting_structure": "a calculated one from the Alexandria database"}, "ground_state": {"method": "r²SCAN", "program": "dft", "energy_above_hull_meV_per_atom": 39, "magnetic_order": "none"}, "notes_on_the_results": {"notes": ["Without the coupling, neither edge is a threefold level that lies clear of the other bands, so no split-off energy is given."]}, "run_times": {"this_property": ["r²SCAN+SOC single point with band energies (10 atoms, 49 k-points, with a search for the band edges over many further k-points): 8 s on 16 vCPUs (Intel Xeon)."]}}